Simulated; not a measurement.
{"title": "On MnCl₂(10-14), one Mn atom takes 2 SMe₂", "sort": "ligand addition", "process": "A model of a step in thermal atomic layer etching. Materials and reagents are varied systematically, so this pair needn't be a known or workable etch.", "surface": "MnCl₂(10-14). The reacting atom is one of the top Mn atoms, chosen for its low coordination. It starts with 5 Cl as neighbours, of which no Cl is terminal.", "notation": "Each energy is that of its equation's right side less the left, so it's negative where energy is released. What isn't in square brackets is a gas. SMe₂ is dimethyl sulfide.", "series": [{"series": "On chlorides, heavier halides and chlorinated surfaces, a metal atom takes 2 SMe₂", "what_changes": "the surface", "here": "MnCl₂(10-14)"}, {"series": "On the (10-14) face of a dichloride of the CdCl₂ type, a metal atom takes 2 SMe₂", "what_changes": "the compound", "here": "MnCl₂"}, {"series": "On MnCl₂(10-14), one Mn atom takes 2 of a neutral base", "what_changes": "the ligand", "here": "SMe₂"}, {"series": "On MnCl₂(10-14), one Mn atom takes one SMe₂ after another", "what_changes": "their number", "here": 2}], "method": {"slab": "The slab was cut from the crystal, at r²SCAN+rVV10's lattice, as a stoichiometric and nonpolar one whose ending the learned potential PET-MAD chose. Both its sides were relaxed in r²SCAN+rVV10 before its lowest atoms were held. Its ions start in high spin, all parallel. The searches for lower electronic states keep that order, and no Hubbard U is used. For this record DFT relaxed all but the 18 held atoms of the slab's 72 (Mn₂₄Cl₄₈), in a periodic cell of 13.15 by 13.15 Å at 66° (1.58 nm²) that is 27.5 Å high.", "dft": "Plane-wave PAW DFT in our DFT code, with a cutoff of 570 eV (around which the plane waves fade out), the Γ point alone, Gaussian smearing of 0.02 eV and a dipole correction. Each gas is one molecule in a box, at the same cutoff. Structures were converged on r²SCAN+rVV10's own forces, to 0.03 eV/Å unless a doubt says otherwise, by our optimiser, in which a learned potential only chooses the next point. Each energy is then a single point with a search for lower electronic states, magnetic ones included. The values in HSE06-D3(BJ), rev-vdW-DF2, RPBE and ωB97M-V are such single points on r²SCAN+rVV10's structures, and not those methods' own minima or saddles. RPBE has no dispersion term, so can put a state that dispersion binds, as it does a large adsorbed molecule, far too high.", "search": "Each changed surface was searched with the potential PET-MAD-S 1.6, learned from r²SCAN without spin, with D3(BJ) added, in 144 to 480 relaxations from random starts, short hot dynamics, ligands placed anew and hops of anions. That potential was shown Mg in place of Mn. The lowest forms were then annealed and ranked again by a second learned potential, for further starts. Only forms in which every ligand is whole and bonded to the reacting atom, and no other metal atom has moved by over 1.6 Å, were counted. Those counts include a deeper search, from new starts and with more moves of anions, for the surface without its Mn atom and 2 Cl. The vacancy was also searched without the limit on moves, which gained 0.1 eV at most. Molecules' shapes and spins were searched with the learned potential OrbMol-v2. DFT relaxed the lowest one or few of each, and its own lowest is given. A lower form may exist.", "crystal": "The bulk crystal is MnCl₂ in the space group R-3m, relaxed in r²SCAN+rVV10, with a 7×7×7 mesh of k-points. It starts as a ferromagnet, and its largest moment in μB ends at 4.6 in HSE06-D3(BJ), 4.6 in RPBE, 4.5 in rev-vdW-DF2, 4.6 in r²SCAN+rVV10 and 4.6 in ωB97M-V."}, "known_errors": ["This sort of step hasn't been checked against measurements on surfaces.", "A search with twice the effort and another seed led DFT to a form of one of the changed surfaces over 0.1 eV lower in 11 of 46 repeated cases (by up to 1.33 eV). Those repeats were made without any deeper search. On halides, slabs with 1.5 to 2.1 times the atoms changed 12 cases' energies by 0.076 eV on average (2.1% of their mean size), and by at most 0.22. VASP, on the same structures and where it found the same total moments, changed 26 cases' energies by 0.035 eV on average (1.3% of their mean size), and by at most 0.18. A finer k-mesh changed 24 cases' energies by 0.007 eV on average (0.2% of their mean size), and by at most 0.08.", "With two or more ligands on the atom, one search alone can miss a far lower form. ", "Molecules and crystals passed our check of the changes between like cases, against measured or tabulated enthalpies, which include the vibrations that these energies lack. r²SCAN+rVV10's mean errors, with their shares of the enthalpies' mean size, were 0.17 eV (5%) for 19 sublimations of halides, 0.10 eV (9%) for 13 gaseous dimers and adducts, 0.31 eV (33%) for 9 gas reactions that each exchange two to four F for Cl (half of it from InF₃ alone) and 0.33 eV (35%) for 4 reactions that form gaseous acetylacetonates. In the first two groups its values mostly lie above the enthalpies. On r²SCAN+rVV10's structures the four shares were 4, 8, 50 and 52% in HSE06-D3(BJ); 11, 10, 39 and 46% in rev-vdW-DF2; 43, 42, 41 and 53% in RPBE; 4, 5, 35 and 24% in ωB97M-V.", "Energies are electronic ones, extrapolated to no smearing, with no zero-point, thermal or entropy terms and no spin–orbit coupling. They hold for this slab and coverage, and the slab's size wasn't varied for this case.", "These are differences between minima. No barrier was calculated, nor any decomposition of the ligands, and each gas is the one written molecule, though some would condense or form larger ones."], "values": [{"quantity": "energy for the atom to leave as its plain halide", "definition": "[the starting surface] → [the surface without its Mn atom and 2 Cl] + MnCl₂", "eV": {"r²SCAN+rVV10": 2.81, "HSE06-D3(BJ)": 3.01, "rev-vdW-DF2": 2.31, "RPBE": 1.07, "ωB97M-V": 3.09}, "agreement": "The 4 methods with dispersion agree on the sign, and span 0.78 eV, or 28% of r²SCAN+rVV10's value. RPBE, without dispersion, has the same sign as r²SCAN+rVV10."}, {"quantity": "energy of the whole removal from this site", "definition": "[the starting surface] + 2 SMe₂ → [the surface without its Mn atom and 2 Cl] + MnCl₂(SMe₂)₂", "eV": {"r²SCAN+rVV10": 0.91, "HSE06-D3(BJ)": 1.18, "rev-vdW-DF2": 0.6, "RPBE": 0.01, "ωB97M-V": 1.25}, "agreement": "The 4 methods with dispersion agree on the sign, and span 0.65 eV, or 71% of r²SCAN+rVV10's value."}, {"quantity": "energy of the whole removal from the bulk crystal", "definition": "[one Mn atom's share of the bulk crystal] + 2 SMe₂ → MnCl₂(SMe₂)₂", "eV": {"r²SCAN+rVV10": 0.39, "HSE06-D3(BJ)": 0.58, "rev-vdW-DF2": 0.19, "RPBE": -0.2, "ωB97M-V": 0.64}, "agreement": "The 4 methods with dispersion agree on the sign, and span 0.45 eV, or 115% of r²SCAN+rVV10's value. RPBE, without dispersion, has the opposite sign to r²SCAN+rVV10."}], "notes": ["In 144 relaxations, from the site as it was prepared, the potential found no minimum for the Mn atom with 2 SMe₂ on it, or for a state on the way to it. Most often a ligand was no longer bonded to the reacting atom. So the values that need it aren't given."], "states": {"about": "All of these are r²SCAN+rVV10's, unless a key names another method. An atom's number is its place in the cell, and a bonded neighbour is any atom within about 1.3 times the sum of the covalent radii. Atoms' moments are Hirshfeld's. A slab's gap and edges are those of the whole thin slab at its k-points, surface states and underside included, so they aren't the material's own. Where a molecule has no bound empty level, its LUMO is a state of its box. The dipole is the whole cell's, and is positive where its positive end is on top. Numbers differ from state to state. Positions are those of the reacting atom, its ligands and their bonded neighbours, or of the atoms around a vacancy, with the vacuum along +z.", "each": [{"state": "the starting surface", "formula": "Mn₂₄Cl₄₈", "bonded_neighbours_Å": {"Mn10": "Cl62 2.41, Cl61 2.41, Cl28 2.46, Cl59 2.59, Cl60 2.59"}, "bonds_that_tie_it_to_the_surface_Å": {"Mn10": [2.41, 2.41, 2.46, 2.59, 2.59]}, "bader_charges_e": {"Mn10": 1.41}, "moments_muB": {"cell": 120.0, "Mn10": 4.63, "sizes on the other Mn": "4.61 to 4.63"}, "gap_eV": {"r²SCAN+rVV10": 2.5, "HSE06-D3(BJ)": 4.2}, "band_edges_from_the_vacuum_eV": {"r²SCAN+rVV10": {"highest_filled": -6.2, "lowest_empty": -3.71}, "HSE06-D3(BJ)": {"highest_filled": -7.09, "lowest_empty": -2.89}}, "dipole_e_Å": 0.0, "positions_Å": "Mn10 12.88 0.41 13.81; Cl28 13.06 0.14 11.37; Cl59 15.41 -0.12 13.95; Cl60 12.34 -2.12 13.95; Cl61 13.61 2.65 14.31; Cl62 10.54 0.65 14.31"}, {"state": "the surface with 1 SMe₂ on its Mn atom", "formula": "Mn₂₄C₂H₆SCl₄₈", "other_starts_relaxed_by_dft_lie_higher_by_eV": [0.0, 0.31], "bonded_neighbours_Å": {"Mn10": "Cl61 2.46, Cl62 2.46, Cl28 2.60, Cl59 2.65, Cl60 2.66, S73 2.60"}, "bonds_that_tie_it_to_the_surface_Å": {"Mn10": [2.46, 2.46, 2.6, 2.65, 2.66]}, "ligands'_bonds_to_metal_atoms_Å": ["SMe₂: S73–Mn10 2.60"], "rise_from_its_starting_place_Å": 0.35, "bader_charges_e": {"Mn10": 1.4, "S73": -0.05, "sum over the ligands": 0.1}, "moments_muB": {"cell": 120.0, "Mn10": 4.6, "sizes on the other Mn": "4.60 to 4.63"}, "gap_eV": {"r²SCAN+rVV10": 2.5, "HSE06-D3(BJ)": 4.17}, "dipole_e_Å": 0.52}, {"state": "SMe₂", "formula": "C₂H₆S", "bader_charges_e": {"S1": 0.01}}, {"state": "the surface without its Mn atom and 2 Cl", "formula": "Mn₂₃Cl₄₆", "bonded_neighbours_Å": {"Cl27": "Mn22 2.41, Mn23 2.41", "Cl58": "Mn21 2.30, Mn22 2.53", "Cl59": "Mn14 2.30, Mn23 2.53", "Mn22": "Cl27 2.41, Cl58 2.53, Cl52 2.53, Cl57 2.61, Cl48 2.61, Cl46 2.66", "Mn23": "Cl27 2.41, Cl59 2.53, Cl52 2.53, Cl44 2.61, Cl55 2.61, Cl50 2.66", "Mn21": "Cl58 2.30, Cl63 2.35, Cl57 2.43, Cl56 2.44", "Mn14": "Cl59 2.30, Cl60 2.35, Cl44 2.43, Cl45 2.44"}, "moments_muB": {"cell": 115.0, "sizes on the other Mn": "4.60 to 4.63"}, "gap_eV": {"r²SCAN+rVV10": 2.47, "HSE06-D3(BJ)": 4.17}, "dipole_e_Å": 0.17, "positions_Å": "Mn14 9.83 -2.12 13.86; Mn21 16.43 2.19 13.86; Mn22 15.44 -0.28 11.58; Mn23 12.49 -2.21 11.58; Cl27 13.07 0.13 11.41; Cl58 15.49 0.10 14.08; Cl59 12.12 -2.10 14.08"}, {"state": "MnCl₂(SMe₂)₂", "formula": "MnC₄H₁₂S₂Cl₂", "other_starts_relaxed_by_dft_lie_higher_by_eV": [0.17], "bonded_neighbours_Å": {"Mn1": "Cl2 2.26, Cl3 2.26, S4 2.52, S13 2.52"}, "bader_charges_e": {"Mn1": 1.28, "Cl2": -0.73, "Cl3": -0.73, "S4": -0.06, "S13": -0.06}, "moments_muB": {"molecule": 5.0, "Mn1": 4.49, "Cl2": 0.14, "Cl3": 0.14}, "homo_lumo_gap_eV": {"r²SCAN+rVV10": 3.06, "HSE06-D3(BJ)": 4.65}, "positions_Å": "Mn1 9.92 8.54 8.34; Cl2 10.61 8.96 6.23; Cl3 8.84 6.80 9.27; S4 8.40 10.48 8.88; C5 8.92 11.79 7.75; C6 6.98 9.82 7.98; H7 9.81 12.25 8.18; H8 8.13 12.53 7.67; H9 9.17 11.36 6.78; H10 6.65 8.93 8.52; H11 6.18 10.56 7.96; H12 7.27 9.54 6.97; S13 12.07 8.70 9.65; C14 12.88 7.33 8.79; C15 11.69 7.91 11.23; H16 12.23 6.46 8.79; H17 13.83 7.11 9.27; H18 13.04 7.66 7.76; H19 11.16 8.65 11.83; H20 11.04 7.05 11.06; H21 12.61 7.63 11.72"}, {"state": "MnCl₂", "formula": "MnCl₂", "bonded_neighbours_Å": {"Mn1": "Cl2 2.16, Cl3 2.16"}, "bader_charges_e": {"Mn1": 1.31, "Cl3": -0.66}, "moments_muB": {"molecule": 5.0, "Mn1": 4.75, "Cl2": 0.13, "Cl3": 0.13}}]}, "run_times": ["r²SCAN+rVV10 relaxation in our DFT code, with the learned potential PET-MAD choosing the steps, 6 runs (69 to 81 atoms): 179 to 375 s each on 16 vCPUs (AMD EPYC, Intel Xeon).", "r²SCAN+rVV10 single point in our DFT code, with a search for lower electronic states, 6 runs (69 to 81 atoms): 123 to 277 s each on 16 vCPUs (AMD EPYC, Intel Xeon, Intel Xeon 6975P-C).", "search for low forms with the learned potential PET-MAD and D3(BJ), 6 runs (69 to 81 atoms): 530 to 1,474 s each on 16 vCPUs (AMD EPYC, Intel Xeon).", "search for low forms with the learned potential PET-MAD and D3(BJ) (72 atoms): 858 s on 32 vCPUs (AMD EPYC).", "rev-vdW-DF2 single point in our DFT code, with a search for lower electronic states, 4 runs (69 to 81 atoms): 45 to 110 s each on 16 vCPUs (AMD EPYC, Intel Xeon).", "RPBE single point in our DFT code, with a search for lower electronic states, 4 runs (69 to 81 atoms): 33 to 48 s each on 16 vCPUs (AMD EPYC).", "HSE06-D3(BJ) single point in our DFT code, with a search for lower electronic states, 3 runs (69 to 72 atoms): 20 to 24 s each on one H200.", "ωB97M-V single point in our DFT code, with a search for lower electronic states, 2 runs (69 to 72 atoms): 53 to 66 s each on one H200.", "anneals by molecular dynamics, and relaxations with a learned potential, and not DFT, 3 runs (69 to 81 atoms): 32 to 120 s each on one shared H100.", "HSE06-D3(BJ) single point in our DFT code, with a search for lower electronic states (81 atoms): 23 s on one H100.", "ωB97M-V single point in our DFT code, with a search for lower electronic states, 2 runs (69 to 81 atoms): 72 to 86 s each on one H100.", "search for a molecule's low forms with the learned potential OrbMol-v2, 3 runs (3 to 21 atoms): 12 to 261 s each on 8 vCPUs (AMD EPYC, Intel Xeon).", "r²SCAN+rVV10 relaxation of a molecule in our DFT code, with the learned potential OrbMol-v2 choosing the steps, 4 runs (3 to 21 atoms): 17 to 531 s each on 16 vCPUs (AMD EPYC, Intel Xeon).", "r²SCAN+rVV10 single point of a molecule in our DFT code, with a search for lower electronic states, 2 runs (3 to 9 atoms): 41 to 61 s each on 8 vCPUs (AMD EPYC).", "rev-vdW-DF2 single point of a molecule in our DFT code, with a search for lower electronic states, 2 runs (3 to 9 atoms): 22 to 35 s each on 8 vCPUs (AMD EPYC).", "RPBE single point of a molecule in our DFT code, with a search for lower electronic states, 2 runs (3 to 9 atoms): 12 to 20 s each on 8 vCPUs (AMD EPYC).", "HSE06-D3(BJ) single point of a molecule in our DFT code, with a search for lower electronic states (9 atoms): 29 s on 8 vCPUs (AMD EPYC).", "ωB97M-V single point of a molecule in our DFT code, with a search for lower electronic states (9 atoms): 81 s on 8 vCPUs (AMD EPYC).", "r²SCAN+rVV10 single point of a molecule in our DFT code, with a search for lower electronic states, 2 runs (21 atoms): 99 to 273 s each on 16 vCPUs (AMD EPYC, Intel Xeon).", "rev-vdW-DF2 single point of a molecule in our DFT code, with a search for lower electronic states (21 atoms): 159 s on 16 vCPUs (Intel Xeon Platinum 8488C).", "RPBE single point of a molecule in our DFT code, with a search for lower electronic states (21 atoms): 131 s on 16 vCPUs (Intel Xeon).", "HSE06-D3(BJ) single point of a molecule in our DFT code, with a search for lower electronic states (21 atoms): 14 s on one H100.", "ωB97M-V single point of a molecule in our DFT code, with a search for lower electronic states (21 atoms): 48 s on one H100.", "HSE06-D3(BJ) single point of a molecule in our DFT code, with a search for lower electronic states (3 atoms): 15 s on one H200.", "ωB97M-V single point of a molecule in our DFT code, with a search for lower electronic states (3 atoms): 23 s on one H200.", "r²SCAN+rVV10 single point of the bulk crystal in our DFT code, with a search for lower electronic states (3 atoms): 7 s on 16 vCPUs (AMD EPYC).", "rev-vdW-DF2 single point of the bulk crystal in our DFT code, with a search for lower electronic states (3 atoms): 6 s on 16 vCPUs (AMD EPYC).", "RPBE single point of the bulk crystal in our DFT code, with a search for lower electronic states (3 atoms): 6 s on 16 vCPUs (AMD EPYC).", "HSE06-D3(BJ) single point of the bulk crystal in our DFT code, with a search for lower electronic states (3 atoms): 14 s on one H100.", "ωB97M-V single point of the bulk crystal in our DFT code, with a search for lower electronic states (3 atoms): 23 s on one H200."]}